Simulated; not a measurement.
{"material": "amorphous Ge₃₃Se₅₉Te₈", "nominal_atomic_percent": {"Ge": 33.0, "Se": 59.0, "Te": 8.0}, "how_its_cells_were_made": "A learned potential (a NEP) cooled 6 melts of about 100 atoms (starting temperature 1200 K) at 0.7 K/ps, under 0.3 GPa, and another, PET-MAD, annealed them. VASP, in r²SCAN+rVV10 without spin, then relaxed each glass's atoms and volume at 0 K. The melts were cooled under a load, which was chosen to bring six trial glasses near their measured densities. So fast a quench leaves more disorder than a real glass has, and the composition may really crystallise or unmix.", "cells": 6, "density": {"method": "The volume that VASP's r²SCAN+rVV10 gave after the learned potential's quench.", "known_error": "It was about 4% under the measured density in 32 chalcogenide glasses and films.", "g_per_cm3": 4.32}, "thermal_conductivity": {"method": "Calculated by the harmonic theory of Allen and Feldman, in r²SCAN+rVV10 without spin, by our plane-wave PAW DFT code. That relaxed each cell's atoms again at its volume, to 0.003 eV/Å, and found its force constants by perturbation theory, at 300 eV and Γ. They were interpolated to 4×4×4 wavevectors, with the long-ranged forces of the Born charges. A mode's diffusivity sums its couplings to the others by the heat flux, and we gave that sum's delta function a Gaussian's standard deviation of 0.39 to 0.4 meV, which is four spacings of the lower half of the modes. The modes have Bose–Einstein statistics, and the structure is frozen at every temperature. Anharmonicity, the long free paths of sound waves, any electrons' heat and a film's interfaces are left out.", "known_error": "It usually reads low, and it failed its check on changes. For about 35 chalcogenide glasses and films at room temperature, it gave a median of about 0.75 of the measured value, and 0.6 to 1.15 for eight in ten. Most bulk selenides read about 0.7, as did Ge₂Sb₂Te₅, the best-measured film, while one laboratory's films and two Te-rich glasses mostly read high. It followed the changes among bulk Ge–Ga–Se glasses, but among like tellurides it did worse than assuming none. Other temperatures are unchecked, and many such glasses soften or crystallise below 600 K.", "numerical_tests": "In tests on about ten chalcogenide cells, another k-point moved the value at 300 K by up to 4%, and the recommended 500 eV by about 1% at most. Leaving out the Born charges' forces lowered it by 2 to 6%. VASP's force constants, with our own sum, gave 7% more in one cell. Twice the atoms moved GeSe₂'s by −1 ± 3%.", "cautions": ["Some of these results are doubtful; see the notes after them."], "at_300_k_w_per_m_k": 0.146, "its_standard_error_over_the_cells": 0.004, "by_cell_at_300_k_w_per_m_k": {"1": 0.134, "2": 0.139, "3": 0.149, "4": 0.139, "5": 0.157, "6": 0.156}, "thermal_diffusivity_at_300_k_mm2_per_s": 0.116, "by_temperature_w_per_m_k": {"100 K": 0.129, "150 K": 0.138, "200 K": 0.142, "250 K": 0.144, "300 K": 0.146, "400 K": 0.147, "500 K": 0.147, "600 K": 0.148}, "notes_on_the_results": {"cautions": ["In cell 5, some interpolated modes away from Γ are imaginary, and are left out."]}}, "minimum_thermal_conductivity": {"method": "Cahill and Pohl's formula, for comparison, with the speeds of sound from Voigt's averages of VASP's r²SCAN+rVV10 elastic constants. For those a learned potential proposed how the ions follow a strain.", "known_error": "It reads high. For about 35 chalcogenides, the value at 300 K was a median 1.3 times the measured one, and 1.1 to 2.1 for eight in ten. Such cells' Young's moduli average about 14% under the measured ones, so the speeds are probably a little low.", "longitudinal_and_transverse_speeds_km_per_s": [2.17, 1.2], "at_300_k_w_per_m_k": 0.25, "at_high_temperature_w_per_m_k": 0.26}, "thermodynamics": {"method": "Our harmonic sums over the same r²SCAN+rVV10 modes of our DFT code, at constant volume.", "known_error": "They weren't checked against measurements. They leave out anharmonicity, expansion, the glass transition and the configurational entropy.", "heat_capacity_j_per_g_k": {"100 K": 0.21, "150 K": 0.252, "200 K": 0.274, "250 K": 0.285, "300 K": 0.292, "400 K": 0.299, "500 K": 0.302, "600 K": 0.304}, "vibrational_entropy_at_300_k_j_per_k_and_mole_of_atoms": 40.6, "zero_point_energy_mev_per_atom": 27.6}, "vibrations": {"method": "Our sums over the same harmonic r²SCAN+rVV10 modes and Allen–Feldman diffusivities of our DFT code, with the cells pooled. A participation ratio is 1 where all atoms share a mode's energy equally.", "known_error": "They weren't checked against measurements. In four cells of various glasses, VASP's wavenumbers agreed within about 5 cm⁻¹ (root mean square). So small a cell describes the lowest band poorly, and overstates a localised mode's participation ratio.", "columns": ["per cent of the modes", "their mean diffusivity in mm²/s", "per cent of the conductivity at 300 K", "their mean participation ratio at Γ", "per cent of the infrared intensity at Γ, by the Born charges of every cell"], "by_wavenumber_per_cm": {"0 to 20": [2.7, 0.459, 11.4, 0.33, 0.2], "20 to 40": [8.0, 0.285, 20.7, 0.43, 0.7], "40 to 60": [9.8, 0.218, 19.4, 0.44, 1.1], "60 to 80": [11.4, 0.163, 16.9, 0.45, 2.2], "80 to 100": [10.8, 0.122, 11.9, 0.44, 3.3], "100 to 120": [7.7, 0.091, 6.3, 0.39, 2.8], "120 to 140": [4.4, 0.056, 2.2, 0.3, 1.6], "140 to 160": [2.7, 0.023, 0.5, 0.16, 2.4], "160 to 180": [3.1, 0.019, 0.5, 0.11, 3.6], "180 to 200": [5.7, 0.026, 1.2, 0.15, 6.2], "200 to 220": [5.0, 0.017, 0.7, 0.12, 5.0], "220 to 240": [4.8, 0.018, 0.7, 0.1, 13.1], "240 to 260": [5.4, 0.044, 1.9, 0.16, 23.5], "260 to 280": [5.8, 0.052, 2.4, 0.2, 14.0], "280 to 300": [6.6, 0.037, 1.9, 0.18, 10.5], "300 to 320": [5.2, 0.03, 1.2, 0.14, 8.4], "320 to 340": [0.8, 0.008, 0.0, 0.06, 1.3]}}, "dielectric_response": {"method": "Perturbation theory in r²SCAN+rVV10 by our DFT code, on one shifted k-point, with the ions' part from the harmonic modes at Γ. One soft mode can dominate that part in a cell, so these are medians over every cell.", "known_error": "These weren't checked against measurements, and defect levels in a quenched cell's gap can inflate them. In 99 chalcogenide cells the electronic constant was a median 6% above that of a method in VASP, and the static one 9%. In cells 1 and 2, the program warned that the k-points may be too few for this response.", "electronic_dielectric_constant": 7.07, "static_dielectric_constant": 11.4, "mean_born_charges_e": {"Ge": 2.36, "Se": -1.28, "Te": -0.24}}, "run_times": ["r²SCAN+rVV10 relaxation, perturbation theory with a field and Allen–Feldman sums in our DFT code, 6 runs (100 atoms): 1,035 to 1,361 s each on 16 vCPUs (AMD EPYC)."]}